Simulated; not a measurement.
{"formula": "ZrS2", "space_group": "P-3m1", "property": "the electronic and static permittivities, Born charges and optical vibrations at Γ", "method": {"name": "the dielectric response, starting from the crystal as relaxed in HSE06+D3", "program": "our DFT code", "run_in": "HSE06+D3", "as_run": ["Our DFT code calculated the response to a field and the vibrations at Γ by perturbation theory in HSE06+D3, for the relaxed crystal."], "by_quantity": ["birefringence: HSE06+D3, of the electrons alone, at long wavelengths; in size", "refractive index: HSE06+D3, of the electrons alone, at long wavelengths"], "in_general": "Perturbation theory gives the electronic permittivity and, except in most magnets, the Born charges. Where it can't take the ground state's functional, another stands in. Harmonic vibrations give the ions' part. Against measurements, r²SCAN's electronic permittivity was typically 5% off (HSE06's 2%), at worst 31% high or 66% low, and the top frequency 3%. Across 120 crystals, r²SCAN's static permittivity was typically 4% off below 20, and 21% above. Our DFT code gives the electrons' response and force constants. A repeat uses VASP. Our own scripts take slopes where runs give only forces or Berry phases, impose symmetry and sum rules, find the modes, and apply Gonze and Lee's formulas."}, "notes": ["Our DFT code calculated the response to a field and the vibrations at Γ by perturbation theory in HSE06+D3, for the relaxed crystal."], "structure": {"cell": {"a": 3.623, "c": 5.642}, "sites": [["Zr", "1a", 0, 0, 0], ["S", "2d", "1/3", "2/3", 0.256]], "relaxed_in": "HSE06+D3", "starting_structure": "a calculated one from the Materials Project"}, "values": {"electronic_permittivity": 8.02, "static_permittivity": 27.9, "refractive_index": 2.832, "birefringence": 0.666, "lowest_optical_vibration_at_Γ_in_cm⁻¹": 174, "highest_vibration_at_Γ_without_the_longitudinal_shift_in_cm⁻¹": 346, "highest_vibration_at_Γ_with_the_longitudinal_shift_in_cm⁻¹": 370}, "notes_on_the_results": {"notes": ["Electronic permittivity ε∞, with the ions held: 9.22 in the plane of a and b and 5.62 along c, with a mean of 8.02. Well below the gap and above the vibrations, the mean gives a refractive index of 2.832, and the birefringence is 0.666, with the lower index for a field along c.", "Born charges in e, as means over directions: Zr +5.12 (principal values +2.19, +6.59 and +6.59), S −2.56 (principal values −3.29, −3.29 and −1.10).", "Static permittivity, with the ions free and the cell held: 38.6 in the plane of a and b and 6.44 along c, with a mean of 27.9. Of the 19.9 that the ions add to the mean, 19.6 comes from the vibration at 174 cm⁻¹ (kinetic energy 59% S and 41% Zr). The polar vibrations' mean frequency, weighted by what each adds and taken over inverse squares, is 174 cm⁻¹.", "Optical vibrations at Γ, without the longitudinal shift, in cm⁻¹: 174* (×2), 262 (×2), 339, 346*. Those marked * are infrared-active. The lowest one's kinetic energy is 59% S and 41% Zr, and the highest one's 59% S and 41% Zr. With the field that a long polar wave brings, the highest frequency in any direction is 370 cm⁻¹."]}, "run_times": {"this_calculation": ["Our DFT code, HSE06+D3 DFPT Γ-point phonons with their ground state (3 atoms, 288 k-points): 75 s on 16 vCPUs (AMD EPYC).", "Our DFT code, HSE06 single point (3 atoms, 100 k-points): 6 s on 16 vCPUs (AMD EPYC).", "Our DFT code, HSE06 DFPT permittivity and Born charges with their ground state (3 atoms, 100 k-points, 600-point k-mesh for the field's response in a reduced basis, 1,152-point k-mesh for the sum of the electric susceptibility, 48-point k-mesh for the exact exchange in that response): 1.9 min on 16 vCPUs (AMD EPYC).", "Together these used 51 vCPU-minutes."]}}